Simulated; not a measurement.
{"formula": "BiInF6", "space_group": "R-3", "property": "band gap under pressure", "method": {"name": "r²SCAN, from cells of slightly less and more volume with the shape and atoms relaxed, at 0 K", "program": "dft", "known_error": "In our tests of r²SCAN on nine mostly stiff crystals without moments, the gap's dE/d ln V was on average 1.0 eV from the measured one and its dE/dP 7 meV per GPa, though a soft crystal's error per GPa can be many times that."}, "notes": ["The slopes leave out spin–orbit coupling, which can change them.", "The remaining notes are on the crystal's structure and ground state.", "Without spin–orbit coupling, the gap in r²SCAN of a compound of Pb, Bi or Po can be far wider than the real one, as it is in PbTe and Bi₂Te₃.", "With spin–orbit coupling a gap in r²SCAN is usually too narrow, so it needn't be nearer the real one than the gap without."], "caution": "Some of these results are doubtful; see the notes after them.", "values": {"gap_slope_with_pressure_meV_per_GPa": 78.4, "gap_slope_with_log_volume_eV": -0.52, "least_direct_gap_slope_with_log_volume_eV": 0.05, "hydrostatic_bulk_modulus_GPa": 6.6}, "structure": {"cell": {"a": 5.523, "c": 15.387}, "sites": [["Bi", "3a", 0, 0, 0], ["In", "3b", 0, 0, 0.5], ["F", "18f", 0.0174, 0.3759, 0.2464]], "relaxed_in": "r²SCAN", "starting_structure": "a calculated one from the Alexandria database"}, "ground_state": {"method": "r²SCAN", "program": "dft", "energy_above_hull_meV_per_atom": 52, "band_gap_eV": 4.81, "band_gap_with_spin_orbit_eV": 4.36, "magnetic_order": "none"}, "notes_on_the_results": {"notes": ["With 2% less and more volume (steps of 0.02 in ln V), and the shape and atoms relaxed, the pressure changes by +0.15 and −0.11 GPa, which is a bulk modulus of 6.6 GPa. Each 1% of volume changes a by 0.62% and c by −0.24%.", "The r²SCAN gap changes by +8 meV when squeezed and by −13 meV when stretched, so dE/d ln V is −0.52 eV and dE/dP is 78.4 meV per GPa. The two sides differ, so that slope is rough.", "The least direct gap changes by 0 meV when squeezed and by +2 meV when stretched, so its dE/d ln V is 0.05 eV and its dE/dP is −6.8 meV per GPa. The two sides differ, so that slope is rough.", "Its elastic constants give a hydrostatic bulk modulus of 6.2 GPa instead, so the modulus and any slopes are rough.", "A slope of under 1 eV in the volume is within the method's error, so even its sign is unsure."]}, "run_times": {"this_property": ["r²SCAN relaxation in a fixed cell, 5 runs (8 atoms, 320 k-points): from 6 s (1 step) to 10 s (5 steps) on 16 vCPUs (AMD EPYC), summing to 39 s.", "r²SCAN single point with band energies, 3 runs (8 atoms, bands at 53 k-points): from 6 s (4×4×4 k-mesh) to 8 s (81 k-points) on 4 vCPUs (AMD EPYC), summing to 21 s.", "Together these used 12 vCPU-minutes."]}}